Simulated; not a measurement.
{"formula": "Ca4Mn2Al2O11", "space_group": "Fmmm", "property": "magnetic ground state among collinear orders", "method": {"name": "r²SCAN+U (U = 1.7 eV on Mn)", "program": "dft", "known_error": "On oxides and halides with a U in our tests, it told rightly whether a magnet has a net moment or is an antiferromagnet in 158 of 184, missed measured ordered moments by 0.3 μB on average, and gave an order to 10 of 11 that really have none. Its competing phases and elements may have used any of our builds. Put on one zero, their energies agreed within 0.13 meV per atom in nine of ten, but about one magnetic run in fifty ended in another state."}, "notes": ["The moments are spins alone, and a site's is that within a sphere whose radius is about 0.4 of its atom's shortest bond.", "A label such as O7 counts that element's sites, in the structure's order.", "In our tests on oxides, the gap in r²SCAN with a U missed measured ones by 0.5 eV on average, and was about as often too wide as too narrow."], "caution": "Some of these results are doubtful; see the notes after them.", "structure": {"cell": {"a": 7.452, "b": 7.592, "c": 29.238}, "sites": [["Ca", "16m", 0, 0.2216, 0.0711], ["Ca", "16m", 0, 0.2484, 0.1933], ["Mn", "16n", 0.2423, 0, 0.3754], ["Al", "8d", 0.25, 0, 0.25], ["Al", "8g", 0.3243, 0, 0], ["O", "8f", 0.25, 0.25, 0.25], ["O", "8h", 0, 0.3353, 0], ["O", "8i", 0, 0, 0.1316], ["O", "8i", 0, 0, 0.2411], ["O", "8i", 0, 0, 0.3927], ["O", "16j", 0.25, 0.25, 0.1215], ["O", "16n", 0.2013, 0, 0.3157], ["O", "16n", 0.2115, 0, 0.0524]], "relaxed_in": "r²SCAN+U (U = 1.7 eV on Mn)", "starting_structure": "a calculated one from the Materials Project"}, "values": {"magnetic_order": "antiferromagnetic", "kind_of_order_is_decided_in_this_method": true, "net_moment_μB_per_formula_unit": 0.0, "site_moments_μB": {"Mn": [2.44, -2.44], "O7": [0.05, -0.05]}, "list_of_orders": [{"order": "the ground state's order (spins opposed in none of the Mn–Mn pairs at 3.61 Å, all at 3.81 Å, none at 3.84 Å, none at 7.28 Å and none at 7.32 Å)", "energy_meV_per_magnetic_atom": -6.5}, {"order": "spins opposed in none of the Mn–Mn pairs at 3.61 Å, all at 3.81 Å, none at 3.84 Å, all at 7.28 Å and none at 7.32 Å", "energy_meV_per_magnetic_atom": -6.4}, {"order": "spins opposed in none of the Mn–Mn pairs at 3.61 Å, all at 3.81 Å, none at 3.84 Å, all at 7.28 Å and all at 7.32 Å", "energy_meV_per_magnetic_atom": -5.8}, {"order": "spins opposed in none of the Mn–Mn pairs at 3.61 Å, all at 3.81 Å, none at 3.84 Å, none at 7.28 Å and all at 7.32 Å", "energy_meV_per_magnetic_atom": -5.8}, {"order": "parallel spins", "energy_meV_per_magnetic_atom": 0}, {"order": "spins opposed in all of the Mn–Mn pairs at 3.61 Å, all at 3.81 Å, all at 3.84 Å, none at 7.28 Å and all at 7.32 Å", "energy_meV_per_magnetic_atom": 1.7}]}, "ground_state": {"method": "r²SCAN+U", "program": "dft", "energy_above_hull_meV_per_atom": 43}, "notes_on_the_results": {"notes": ["By their coarse meshes of k-points, the list's energies can be several meV off.", "The crystal's relaxation began in space group C2/m with 38 atoms in the primitive cell, and ended within 0.03 Å of the higher symmetry of space group Fmmm.", "Spins are parallel out to 3.61 Å, and opposed in all of the Mn–Mn pairs at 3.80 Å and in none at 3.84 Å. The spins form alternating (010) layers, 3.8 Å apart. The pairs that O bridges at over 140° are Mn–O–Mn at 3.61 Å (149°) and 3.84 Å (168°), all parallel; and Mn–O–Mn at 3.80 Å (175°), all opposed.", "This is the lowest state found from 25 collinear starts. The list's distances and energies, per Mn, are from rougher runs with fewer k-points, on the structure relaxed from parallel spins. With the two compared states relaxed and with the full k-points, this state lies 9.5 meV per Mn below parallel spins. The list leaves out further states, from −4.2 up.", "The electrons with a U may settle in several states, and this is the lowest that a search found in this cell."]}}